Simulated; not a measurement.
{"series": "Ions by the loss of F from SiFClₙ, in the gas", "what_changes": "the number of Cl ligands, n", "about": "These values are gathered from the members' own records, and the series may have further members that aren't given here. A pair of members is compared in the methods that have both. The methods disagree on it if two put it in opposite orders, each by more than any stated margin, and it's otherwise too close to tell if one is within that margin. Signs are counted likewise. A percentage is null where the mean size is within the margin. Agreement between methods doesn't show that they're right.", "quantities": [{"quantity": "the threshold at 0 K of dissociative attachment, with the electron on what is lost, in eV", "methods_and_checks": ["A threshold is the least energy that an electron has to bring for the parts at rest, with no barrier or resonance calculated, and a negative one means that the step gives out energy. Single points in PySCF, in a triple-zeta basis with diffuse functions (quadruple zeta for CCSD(T)), on ωB97X-D3(BJ) structures, with a shared spin–orbit shift and, unless the value is vertical, zero-point energy. A member may never have been made. Each ion has the lowest form that any start reached. Other isomers weren't searched for, and may lie lower. Thresholds of attachment aren't checked against measurements."], "members": [{"member": "e⁻ + SiF → Si + F⁻", "ωB97M-V": 2.8, "PBE0-D3(BJ)": 2.72, "r²SCAN-D4": 2.75, "B2GP-PLYP-D3(BJ)": 2.68, "CCSD(T)": 2.7}, {"member": "e⁻ + SiFCl → SiCl + F⁻", "ωB97M-V": 3.07, "PBE0-D3(BJ)": 2.91, "r²SCAN-D4": 2.96, "B2GP-PLYP-D3(BJ)": 2.92, "CCSD(T)": 3.0}, {"member": "e⁻ + SiFCl2 → SiCl2 + F⁻", "ωB97M-V": 1.13, "PBE0-D3(BJ)": 1.41, "r²SCAN-D4": 1.6, "B2GP-PLYP-D3(BJ)": 1.29, "CCSD(T)": 1.28}, {"member": "e⁻ + SiFCl3 → SiCl3 + F⁻", "ωB97M-V": 3.3, "PBE0-D3(BJ)": 3.11, "r²SCAN-D4": 3.14, "B2GP-PLYP-D3(BJ)": 3.18, "CCSD(T)": 3.33}], "agreement": {"margin": 0.05, "all methods": {"on_each_member's_sign": {"agree": 4, "disagree": 0}, "on_each_pair's_order": {"agree": 6, "disagree": 0}}, "PBE0-D3(BJ) against ωB97M-V": {"on_each_member's_sign": {"agree": 4, "disagree": 0}, "on_each_pair's_order": {"agree": 6, "disagree": 0}, "mean_difference": -0.0375, "mean_absolute_difference_as_percent_of_the_mean_size": 6.9, "mean_absolute_difference_in_changes_between_members_as_percent_of_their_mean_size": 22.0}, "r²SCAN-D4 against ωB97M-V": {"on_each_member's_sign": {"agree": 4, "disagree": 0}, "on_each_pair's_order": {"agree": 6, "disagree": 0}, "mean_difference": 0.0375, "mean_absolute_difference_as_percent_of_the_mean_size": 7.7, "mean_absolute_difference_in_changes_between_members_as_percent_of_their_mean_size": 28.8}, "B2GP-PLYP-D3(BJ) against ωB97M-V": {"on_each_member's_sign": {"agree": 4, "disagree": 0}, "on_each_pair's_order": {"agree": 6, "disagree": 0}, "mean_difference": -0.0575, "mean_absolute_difference_as_percent_of_the_mean_size": 5.3, "mean_absolute_difference_in_changes_between_members_as_percent_of_their_mean_size": 13.7}, "CCSD(T) against ωB97M-V": {"on_each_member's_sign": {"agree": 4, "disagree": 0}, "on_each_pair's_order": {"agree": 6, "disagree": 0}, "mean_difference": 0.0025, "mean_absolute_difference_as_percent_of_the_mean_size": 3.4, "mean_absolute_difference_in_changes_between_members_as_percent_of_their_mean_size": 12.5}}}, {"quantity": "the threshold at 0 K of dissociative ionisation, in eV", "methods_and_checks": ["A threshold is the least energy that an electron has to bring for the parts at rest, with no barrier or resonance calculated, and a negative one means that the step gives out energy. Single points in PySCF, in a triple-zeta basis with diffuse functions (quadruple zeta for CCSD(T)), on ωB97X-D3(BJ) structures, with a shared spin–orbit shift and, unless the value is vertical, zero-point energy. A member may never have been made. Each ion has the lowest form that any start reached. Other isomers weren't searched for, and may lie lower. The check that follows covers only the members that are marked as within it. On 16 measured thresholds of dissociative ionisation (of halomethanes, three hydrides and three carbonyls), ωB97M-V is off by a mean of 0.25 eV (2.1%), which passes the limit of 3% that was set beforehand, as do its trends."], "members": [{"member": "e⁻ + SiF → Si⁺ + F + 2 e⁻", "ωB97M-V": 14.03, "PBE0-D3(BJ)": 14.14, "r²SCAN-D4": 14.33, "B2GP-PLYP-D3(BJ)": 14.03, "CCSD(T)": 14.16}, {"member": "e⁻ + SiFCl → SiCl⁺ + F + 2 e⁻", "ωB97M-V": 13.53, "PBE0-D3(BJ)": 13.57, "r²SCAN-D4": 13.73, "B2GP-PLYP-D3(BJ)": 13.55, "CCSD(T)": 13.64}, {"member": "e⁻ + SiFCl2 → SiCl2⁺ + F + 2 e⁻", "ωB97M-V": 14.09, "PBE0-D3(BJ)": 14.09, "r²SCAN-D4": 14.22, "B2GP-PLYP-D3(BJ)": 14.14, "CCSD(T)": 14.25}, {"member": "e⁻ + SiFCl3 → SiCl3⁺ + F + 2 e⁻", "ωB97M-V": 14.39, "PBE0-D3(BJ)": 14.28, "r²SCAN-D4": 14.41, "B2GP-PLYP-D3(BJ)": 14.37, "CCSD(T)": 14.5}], "agreement": {"margin": 0.05, "all methods": {"on_each_member's_sign": {"agree": 4, "disagree": 0}, "on_each_pair's_order": {"agree": 5, "disagree": 1}}, "PBE0-D3(BJ) against ωB97M-V": {"on_each_member's_sign": {"agree": 4, "disagree": 0}, "on_each_pair's_order": {"agree": 5, "disagree": 0, "too_close_to_tell": 1}, "mean_difference": 0.01, "mean_absolute_difference_as_percent_of_the_mean_size": 0.5, "mean_absolute_difference_in_changes_between_members_as_percent_of_their_mean_size": 26.5}, "r²SCAN-D4 against ωB97M-V": {"on_each_member's_sign": {"agree": 4, "disagree": 0}, "on_each_pair's_order": {"agree": 5, "disagree": 1}, "mean_difference": 0.163, "mean_absolute_difference_as_percent_of_the_mean_size": 1.2, "mean_absolute_difference_in_changes_between_members_as_percent_of_their_mean_size": 34.5}, "B2GP-PLYP-D3(BJ) against ωB97M-V": {"on_each_member's_sign": {"agree": 4, "disagree": 0}, "on_each_pair's_order": {"agree": 6, "disagree": 0}, "mean_difference": 0.0125, "mean_absolute_difference_as_percent_of_the_mean_size": 0.2, "mean_absolute_difference_in_changes_between_members_as_percent_of_their_mean_size": 8.7}, "CCSD(T) against ωB97M-V": {"on_each_member's_sign": {"agree": 4, "disagree": 0}, "on_each_pair's_order": {"agree": 6, "disagree": 0}, "mean_difference": 0.128, "mean_absolute_difference_as_percent_of_the_mean_size": 0.9, "mean_absolute_difference_in_changes_between_members_as_percent_of_their_mean_size": 6.4}}}, {"quantity": "the threshold at 0 K of dissociative attachment, with the electron on what remains, in eV", "methods_and_checks": ["A threshold is the least energy that an electron has to bring for the parts at rest, with no barrier or resonance calculated, and a negative one means that the step gives out energy. Single points in PySCF, in a triple-zeta basis with diffuse functions (quadruple zeta for CCSD(T)), on ωB97X-D3(BJ) structures, with a shared spin–orbit shift and, unless the value is vertical, zero-point energy. A member may never have been made. Each ion has the lowest form that any start reached. Other isomers weren't searched for, and may lie lower. Thresholds of attachment aren't checked against measurements."], "members": [{"member": "e⁻ + SiF → Si⁻ + F", "ωB97M-V": 4.85, "PBE0-D3(BJ)": 4.5, "r²SCAN-D4": 4.52, "B2GP-PLYP-D3(BJ)": 4.78, "CCSD(T)": 4.64}, {"member": "e⁻ + SiFCl → SiCl⁻ + F", "ωB97M-V": 5.3, "PBE0-D3(BJ)": 4.83, "r²SCAN-D4": 4.88, "B2GP-PLYP-D3(BJ)": 5.11, "CCSD(T)": 5.11}, {"member": "e⁻ + SiFCl2 → SiCl2⁻ + F", "ωB97M-V": 3.39, "PBE0-D3(BJ)": 3.33, "r²SCAN-D4": 3.55, "B2GP-PLYP-D3(BJ)": 3.48, "CCSD(T)": 3.46}, {"member": "e⁻ + SiFCl3 → SiCl3⁻ + F", "ωB97M-V": 3.61, "PBE0-D3(BJ)": 3.53, "r²SCAN-D4": 3.74, "B2GP-PLYP-D3(BJ)": 3.69, "CCSD(T)": 3.76}], "agreement": {"margin": 0.05, "all methods": {"on_each_member's_sign": {"agree": 4, "disagree": 0}, "on_each_pair's_order": {"agree": 6, "disagree": 0}}, "PBE0-D3(BJ) against ωB97M-V": {"on_each_member's_sign": {"agree": 4, "disagree": 0}, "on_each_pair's_order": {"agree": 6, "disagree": 0}, "mean_difference": -0.24, "mean_absolute_difference_as_percent_of_the_mean_size": 5.6, "mean_absolute_difference_in_changes_between_members_as_percent_of_their_mean_size": 21.5}, "r²SCAN-D4 against ωB97M-V": {"on_each_member's_sign": {"agree": 4, "disagree": 0}, "on_each_pair's_order": {"agree": 6, "disagree": 0}, "mean_difference": -0.115, "mean_absolute_difference_as_percent_of_the_mean_size": 6.1, "mean_absolute_difference_in_changes_between_members_as_percent_of_their_mean_size": 31.6}, "B2GP-PLYP-D3(BJ) against ωB97M-V": {"on_each_member's_sign": {"agree": 4, "disagree": 0}, "on_each_pair's_order": {"agree": 6, "disagree": 0}, "mean_difference": -0.0225, "mean_absolute_difference_as_percent_of_the_mean_size": 2.5, "mean_absolute_difference_in_changes_between_members_as_percent_of_their_mean_size": 14.2}, "CCSD(T) against ωB97M-V": {"on_each_member's_sign": {"agree": 4, "disagree": 0}, "on_each_pair's_order": {"agree": 6, "disagree": 0}, "mean_difference": -0.045, "mean_absolute_difference_as_percent_of_the_mean_size": 3.6, "mean_absolute_difference_in_changes_between_members_as_percent_of_their_mean_size": 19.2}}}]}